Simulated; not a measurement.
{"formula": "BaPuTi2O6", "space_group": "P4/mmm", "property": "plasma frequency and Fermi velocity", "method": {"name": "r²SCAN+U (U = 1 eV on Pu and 1.4 eV on Ti)", "program": "The DFT code and BoltzTraP2 26.3.1", "known_error": "In our tests on 28 metals, its plasma frequencies missed the measured ones by 13% in the median and were mostly too high, most of all in the magnets Fe and FeSn, at 1.7 and 2.6 times the measured."}, "notes": ["BoltzTraP2 interpolated the bands from 276 irreducible k-points. The sums over the Fermi surface are at 300 K, without spin–orbit coupling, averaged over magnetic domains. The plasma frequency is Drude's, unscreened. All electrons are taken to have one mean free path λ, which isn't calculated. Correlations that make electrons heavier are left out.", "In reality an actinide's 5f bands are much changed by spin–orbit coupling and by correlation, which are left out, so these figures are only a rough guide wherever those bands reach the Fermi level.", "These figures depend on the U, and this method can leave a real Mott insulator metallic.", "These are the figures of the magnetic order that is given, and can change much with that order.", "The remaining notes are on the crystal's structure and ground state.", "r²SCAN+U can choose the wrong magnetic order, or give one to a crystal that really has none."], "caution": "The crystal's structure or ground state is in some doubt; see the notes after the results.", "values": {"plasma_frequency_eV": 2.3, "rms_fermi_velocity_1e5_m_per_s": 2.75, "resistivity_times_mean_free_path_1e-16_ohm_m2": 29.3, "lowest_plasma_frequency_eV": 2.25, "highest_plasma_frequency_eV": 2.33, "resistivity_times_mean_free_path_along_best_axis_1e-16_ohm_m2": 28.0, "resistivity_times_mean_free_path_along_worst_axis_1e-16_ohm_m2": 32.2, "spin_polarisation_of_current_percent": 100}, "structure": {"cell": {"a": 3.968, "c": 7.871}, "sites": [["Ba", "1a", 0, 0, 0], ["Pu", "1b", 0, 0, 0.5], ["Ti", "2h", 0.5, 0.5, 0.2548], ["O", "1c", 0.5, 0.5, 0], ["O", "1d", 0.5, 0.5, 0.5], ["O", "4i", 0, 0.5, 0.2699]], "relaxed_in": "r²SCAN+U (U = 1 eV on Pu and 1.4 eV on Ti)", "starting_structure": "a calculated one from the Open Quantum Materials Database"}, "ground_state": {"method": "r²SCAN+U", "program": "dft", "energy_above_hull_meV_per_atom": 18, "magnetic_order": "ferromagnetic"}, "notes_on_the_results": {"notes": ["The plasma frequency is 2.33 eV in the ab plane and 2.25 along c, with a root mean square of 2.30.", "The resistivity times λ is 28.0 × 10⁻¹⁶ Ω m² in the ab plane and 32.2 along c, with a harmonic mean of 29.3.", "The mean plasma frequency is 2.30 eV for the majority spin and 0.02 eV for the minority spin, which add in squares. In these sums the two spins have 0.33 and 0.00 states per eV and atom. With one relaxation time, the current's spin polarisation is 100%, in favour of the majority spin.", "The remaining notes are on the crystal's structure and ground state.", "The ground state's moments on plutonium are the spins alone, without the orbital moments that spin–orbit coupling brings. The real moments on plutonium, and their order, may be quite different, or they may vanish.", "An order of the f orbitals strains the crystal by up to 0.5% and shifts atoms by up to 0.02 Å, which is averaged out in the structure that is given.", "The crystal comes out as a metal with its U, which suits insulators: a U favours moments, and an order of charges or orbitals that would open a gap can be missed.", "Spin–orbit coupling takes the ground state's density of states at the Fermi level from 0.34 to 0.25 per eV per atom."]}, "run_times": {"this_property": ["r²SCAN+U single point with band energies, 3 runs (10 atoms, 896 k-points, spin-polarised): from 61 s (bands at 117 k-points) to 93 s (bands at 276 k-points) on 16 vCPUs (Intel Xeon), summing to 3.7 min.", "BoltzTraP2, band interpolation and Boltzmann transport, 2 runs (10 atoms, 11 bands): 4 s (117 irreducible k-points) and 7 s (276 irreducible k-points) on 4 vCPUs (AMD EPYC).", "Together these used 60 vCPU-minutes."]}}